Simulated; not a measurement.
{"formula": "Cs2PdNp3O12", "space_group": "R-3m", "property": "refractive index and optical absorption", "method": {"name": "r²SCAN by independent particles, moved to HSE06's gap, without excitons, local fields, phonons or spin–orbit coupling", "program": "dft", "known_error": "We have no test on magnets, and in our tests on 54 other crystals with direct gaps over 1.2 eV, it missed the refractive index measured below the gap by 3% on average."}, "notes": ["Spin–orbit coupling, which is left out, splits a partly filled f shell, and may change the gap and this spectrum markedly.", "The onsets share the error of HSE06's gap. We have no test on such magnets, and in our tests on four magnetic dioxides of actinides HSE06 missed the measured gap by 0.3 eV on average.", "The remaining notes are on the crystal's structure and ground state.", "A partly filled 5f shell has several states in r²SCAN, and a calculation can end in one that is up to 0.1 eV per atom above the lowest, with another gap and another ranking of the magnetic orders.", "The ground state's moments on neptunium are the spins alone, without the orbital moments that spin–orbit coupling brings. The real moments on neptunium, and their order, may be quite different, or they may vanish.", "r²SCAN puts the filled 5f levels of neptunium too high and the empty ones too low, so the real gap may be much wider than r²SCAN's, as it was by 1.5 to 2 eV in our tests of three dioxides.", "With spin–orbit coupling a gap in r²SCAN is usually too narrow, so it needn't be nearer the real one than the gap without.", "r²SCAN can choose the wrong magnetic order, or give one to a crystal that really has none."], "caution": "Some of these results are doubtful; see the notes after them.", "values": {"refractive_index_at_long_wavelengths": 2.24, "electronic_permittivity": 5.0, "refractive_index_at_589_nm": 2.36, "refractive_index_at_589_nm_by_polarisation": {"across c": 2.31, "along c": 2.46}, "birefringence_at_long_wavelengths": 0.116, "birefringence_at_589_nm": 0.147, "abbe_number": null, "onset_of_direct_absorption_at_1_per_μm_eV": 3.18, "onset_above_band_gap_eV": 0.52, "onset_of_direct_absorption_at_10_per_μm_eV": 3.52, "direct_absorption_at_589_nm_per_μm": 0, "efficiency_of_an_ideal_solar_cell_0.5_μm_thick_by_direct_absorption_percent": 3.3}, "structure": {"cell": {"a": 7.802, "c": 17.824}, "sites": [["Cs", "6c", 0, 0, 0.3718], ["Pd", "3a", 0, 0, 0], ["Np", "9d", 0.5, 0, 0.5], ["O", "18h", 0.1271, 0.8729, 0.1946], ["O", "18h", 0.122, 0.878, 0.9389]], "relaxed_in": "r²SCAN", "starting_structure": "a calculated one from the Alexandria database"}, "ground_state": {"method": "r²SCAN", "program": "dft", "energy_above_hull_meV_per_atom": 0, "magnetic_order": "antiferromagnetic", "kind_of_order_is_decided_in_this_method": false}, "notes_on_the_results": {"notes": ["Every transition is moved up by 1.43 eV, which makes the least direct gap 2.65 eV, as in HSE06. That is also its band gap.", "The transition across r²SCAN's least direct gap is forbidden or nearly so: its Kane energy 2|p|²/m is under 0.01 eV. The first transition at that point whose mean Kane energy is 1 eV or more lies 1.60 eV higher.", "Direct absorption that is under 1 per μm, but can still matter in a thick piece, begins at the least direct gap of 2.65 eV.", "The polarisations' onsets lie close together: their spread, from where one reaches 1 per μm to where all do, is 0.06 eV.", "Up to 10 eV, the mean ε₂, smoothed by 0.1 eV, has peaks of 6.0 at 4.7 eV, 5.2 at 6.0 eV and 5.7 at 6.7 eV.", "The mean index rises by 0.1174 from 656 to 486 nm, for an Abbe number of 11.6, which doesn't count, since the crystal absorbs at or near those wavelengths.", "Sunlight (AM1.5G) offers 4.5 mA/cm² above the band gap of 2.65 eV, of which a film 500 nm thick on a mirror, with no reflection at its front, absorbs 1.6. With only the radiative loss of a perfect absorber with that gap, a film's efficiency would be 3.3%. That is as uncertain as the absorption near the edge.", "The shift exceeds the gap that it corrects, so the strength of the absorption near the edge is uncertain. Where that absorption is strong, the index is uncertain too, even at long wavelengths. In a magnet one shift for all transitions is crude, and those within an ion's own shell, which colour many such crystals, are missing. With Np, spin–orbit coupling could lower the edge by anything from almost nothing to about 1.2 eV, and no value from this spectrum is corrected for that. If p, d or f levels of Np form a band edge, spin–orbit coupling mixes them, which can brighten a weak or forbidden transition, though not one that parity forbids. r²SCAN misplaces the f levels of Np, so the transitions from or to them are unreliable.", "The remaining notes are on the crystal's structure and ground state.", "The magnetic order is undecided, since the lowest states are too close to rank with confidence.", "The gap depends on the order: in r²SCAN and on the same k-points, another state, with a net moment of 1.0 μB per formula unit, has a gap that is 0.14 eV narrower.", "The ground state's band edges weren't searched for again with spin–orbit coupling, so its gap with that may be too wide."]}, "run_times": {"this_property": ["HSE06 single point with band energies, 2 runs (36 atoms, 16 k-points, bands at 3 k-points, spin-polarised): 10 to 20 min each on 32 vCPUs (Intel Xeon).", "PBEsol+U single point, 2 runs (36 atoms, 4 k-points, spin-polarised): 62 to 64 s each on 4 vCPUs (Intel Xeon).", "PBEsol+U search for the lowest filling of the orbitals (36 atoms, 4 k-points, spin-polarised, light settings): 61 s on 4 vCPUs (Intel Xeon).", "r²SCAN single point with independent-particle optics, 2 runs (36 atoms, 98 k-points, spin-polarised): 2.3 min (1 k-point for the optics, 131 empty bands) and 76 min (207 empty bands, k·p interpolation between the k-points) on 16 vCPUs (Intel Xeon).", "Together these used 37 vCPU-hours."]}}